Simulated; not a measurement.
{"formula": "ScPO4", "space_group": "I4_1/amd", "property": "the optical frequencies, with the atoms that move in each", "method": {"name": "lattice dynamics at Γ, starting from the crystal as relaxed in r²SCAN0", "program": "our DFT code", "run_in": "r²SCAN0", "as_run": ["Our DFT code calculated the vibrations at Γ by perturbation theory in r²SCAN0, for the relaxed crystal. The force constants come from a coarser k-mesh than usual, and are corrected by the change that r²SCAN shows between the two."], "in_general": "The harmonic frequencies at the zone centre of the primitive cell are calculated in the ground state's own method and magnetic order, for a metal or an insulator. They leave out the longitudinal shift, anharmonicity and the rest of the zone, so they can't show that a crystal is stable. Against 15 or more crystals' measurements, r²SCAN's and HSE06's highest frequency was typically 2 or 3% off, more if soft. Our DFT code gives the force constants, or VASP the forces on displaced atoms, from which our own scripts take them. The scripts impose the crystal's symmetry and the acoustic sum rule, and find the modes."}, "notes": ["Our DFT code calculated the vibrations at Γ by perturbation theory in r²SCAN0, for the relaxed crystal. The force constants come from a coarser k-mesh than usual, and are corrected by the change that r²SCAN shows between the two."], "values": {"lowest_optical_vibration_at_Γ_in_cm⁻¹": 132, "highest_vibration_at_Γ_without_the_longitudinal_shift_in_cm⁻¹": 1124}, "structure": {"origin_choice": 2, "cell": {"a": 6.554, "c": 5.768}, "sites": [["Sc", "4a", 0, 0.75, 0.125], ["P", "4b", 0, 0.25, 0.375], ["O", "16h", 0, 0.0699, 0.2073]], "relaxed_in": "r²SCAN0", "starting_structure": "a measured one from the Crystallography Open Database"}, "notes_on_the_results": {"notes": ["Optical vibrations at Γ in cm⁻¹, each with the element that has the largest share of its kinetic energy: 132 (100% O), 190 (×2, 89% O), 237 (×2, 49% Sc), 248 (87% Sc), 272 (100% O), 284 (×2, 66% Sc), 332 (60% Sc), 335 (100% O), 339 (×2, 46% Sc), 353 (63% O), 363 (×2, 98% O), 450 (100% O), 487 (100% O), 521 (×2, 70% O), 582 (100% O), 610 (×2, 76% O), 665 (60% O), 689 (70% O), 1031 (×2, 59% O), 1039 (100% O), 1062 (100% O), 1080 (×2, 60% O), 1117 (55% O), 1124 (62% O). In a polar crystal these are the transverse frequencies.", "Each element's frequency in cm⁻¹, if one of its atoms moved in every primitive cell, all in step, with the other atoms held, as a root mean square over sites and directions: Sc 287, P 764 and O 629. The root mean square of all the frequencies at Γ, with the three acoustic ones as zero, is 612 cm⁻¹."]}, "run_times": {"this_calculation": ["Our DFT code, r²SCAN0 DFPT Γ-point phonons with their ground state (12 atoms, 4×4×4 k-mesh): 5.8 min on 16 vCPUs (Intel Xeon).", "Our DFT code, r²SCAN DFPT Γ-point phonons with their ground state, 2 runs (12 atoms): 10 s (4×4×4 k-mesh) and 13 s (72 k-points) on 16 vCPUs (Intel Xeon).", "Together these used 98 vCPU-minutes."]}}